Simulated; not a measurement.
{"formula": "Fe2SiO4", "space_group": "Pnma", "property": "dielectric response", "method": {"name": "r²SCAN+U (U = 2.5 eV on Fe) finite displacements for the vibrations and the Born charges, by forces and Berry phases, and HSE06 perturbation theory for the electronic permittivity, at 0 K, in its magnetic order", "program": "dft", "known_error": "In our tests of this method on magnetic insulators in which HSE06 gave a value, most of them with a U, the electronic permittivity was typically 5% from the measured one (12 crystals, whose mean errors reached 10%), and the static one typically 7% (15, many measured at room temperature, whose mean errors reached 21%)."}, "notes": ["Perturbation theory here doesn't take r²SCAN with spin, so the electronic permittivity is HSE06's, on the same structure.", "The indices and the reflectance, at normal incidence, hold well below the gap and above the vibrations, and the polarisability is by Clausius and Mossotti's relation. A single permittivity is a mean over directions, and the single index and the reflectance follow from the mean electronic permittivity. The principal indices are listed lowest first, and the birefringence is their spread.", "Tensors have x along a and y in the plane of a and b, and a Born tensor is that of the atom at its site's listed position, with a row for each direction of the field. An element's sites are numbered in the structure's order.", "The listed frequencies are harmonic, at Γ and transverse, with each degenerate set given once. Stability away from Γ wasn't calculated.", "The remaining notes are on the crystal's structure and ground state.", "In our tests on oxides, the gap in r²SCAN with a U missed measured ones by 0.5 eV on average, and was about as often too wide as too narrow.", "r²SCAN+U can choose the wrong magnetic order, or give one to a crystal that really has none."], "caution": "The crystal's structure or ground state is in some doubt; see the notes after the results.", "structure": {"cell": {"a": 10.501, "b": 6.102, "c": 4.833}, "sites": [["Fe", "4a", 0, 0, 0], ["Fe", "4c", 0.22, 0.25, 0.4846], ["Si", "4c", 0.4024, 0.25, 0.9306], ["O", "4c", 0.0461, 0.25, 0.709], ["O", "4c", 0.4087, 0.25, 0.2671], ["O", "8d", 0.1664, 0.5365, 0.291]], "relaxed_in": "r²SCAN+U (U = 2.5 eV on Fe)", "starting_structure": "a measured one from the Crystallography Open Database"}, "values": {"static_permittivity": 8.75, "electronic_permittivity": 3.41, "ionic_permittivity": 5.34, "refractive_index": 1.85, "principal_refractive_indices": [1.814, 1.862, 1.863], "birefringence": 0.049, "reflectance_below_the_gap": 0.088, "electronic_polarisability_Å3_per_formula_unit": 8.23, "static_permittivity_tensor": [[9.05, 0, 0], [0, 8.93, 0], [0, 0, 8.27]], "electronic_permittivity_tensor": [[3.29, 0, 0], [0, 3.47, 0], [0, 0, 3.47]], "born_charges_e": [{"site": "Fe1", "mean": 2.2, "tensor": [[1.87, -0.44, 0.06], [-0.38, 2.37, -0.16], [0.01, -0.12, 2.36]]}, {"site": "Fe2", "mean": 2.37, "tensor": [[2.5, 0, 0.14], [0, 2.58, 0], [0.06, 0, 2.03]]}, {"site": "Si", "mean": 3.11, "tensor": [[2.71, 0, 0.02], [0, 3.09, 0], [-0.07, 0, 3.52]]}, {"site": "O1", "mean": -1.89, "tensor": [[-2.03, 0, 0.09], [0, -1.83, 0], [0.1, 0, -1.8]]}, {"site": "O2", "mean": -1.94, "tensor": [[-1.54, 0, -0.05], [0, -1.73, 0], [-0.05, 0, -2.54]]}, {"site": "O3", "mean": -1.92, "tensor": [[-1.75, 0.26, 0.04], [0.33, -2.24, 0.05], [-0.03, 0.14, -1.78]]}], "infrared_active_frequencies_cm-1": [107, 128, 144, 165, 174, 178, 180, 181, 190, 222, 244, 254, 273, 297, 298, 321, 332, 353, 354, 366, 439, 455, 463, 465, 493, 496, 539, 560, 826, 827, 865, 870, 915, 942, 947], "permittivity_that_each_adds": [0.0, 0.0, 0.0, 0.0, 0.3, 0.01, 0.09, 0.15, 0.22, 0.01, 0.09, 0.56, 0.5, 0.87, 0.93, 0.0, 0.04, 0.11, 0.0, 0.15, 0.04, 0.01, 0.21, 0.14, 0.06, 0.0, 0.23, 0.0, 0.02, 0.02, 0.13, 0.23, 0.12, 0.01, 0.07], "other_optical_frequencies_cm-1": [41, 91, 92, 121, 132, 153, 159, 161, 174, 175, 194, 194, 238, 243, 251, 267, 267, 280, 289, 294, 297, 300, 302, 305, 313, 364, 377, 397, 406, 430, 467, 498, 532, 548, 552, 563, 579, 821, 826, 845, 847, 873, 902, 909, 927, 940], "highest_polar_longitudinal_frequency_cm-1": 1020}, "measured": ["Measured: electronic permittivity 3.5 (along b, 295 K, oscillator fit to polarized infrared reflectance).", "Measured: electronic permittivity 3.55 (along c, 295 K, oscillator fit to polarized infrared reflectance).", "Measured: highest zone-centre phonon 947 cm⁻¹ (293 K, polarized Raman spectroscopy).", "Measured: refractive index 1.88 (fayalite, at 589 nm, mean of principal indices).", "Measured: refractive index 1.86 (fayalite, at 589 nm, single value).", "Measured: refractive index 1.88 (fayalite, at 589 nm, single value for birefringent crystal).", "Measured: size of the birefringence 0.051 (fayalite, at 589 nm).", "Measured: static permittivity 8.58 (along b, two-terminal capacitance at 1 MHz)."], "ground_state": {"method": "r²SCAN+U", "program": "dft", "energy_above_hull_meV_per_atom": 0, "magnetic_order": "antiferromagnetic"}, "notes_on_the_results": {"notes": ["Of the 5.34 that the ions add to the mean permittivity, 0.93 comes from the vibration at 298 cm⁻¹ (kinetic energy 48% O, 41% Fe and 10% Si), 0.87 from that at 297 cm⁻¹ (53% Fe, 35% O and 12% Si) and 0.56 from that at 254 cm⁻¹ (80% Fe and 18% O). The lowest vibration that adds 0.1 or more is at 174 cm⁻¹ (85% Fe), and adds 0.30. The polar vibrations' mean frequency, weighted by what each adds and taken over inverse squares, is 282 cm⁻¹.", "The lowest optical vibration's kinetic energy is 51% Fe, 35% O and 14% Si, and the highest one's 58% O and 41% Si.", "The structure's symmetry forbids piezoelectricity.", "For comparison, the crystal was relaxed again and calculated wholly in PBEsol, with a U of 3.5 eV on Fe. Its volume there is 1.0% smaller. Its gap on the k-mesh is then 2.26 eV. That gives a mean electronic permittivity of 3.89 and a static one of 9.50, with the lowest vibration at 45 cm⁻¹. That relaxation, and any run in PBEsol with phonons or Berry phases, count in this record's times, but not in its values.", "The remaining notes are on the crystal's structure and ground state.", "The lowest calculated mixture of competing phases rests on the fitted energy of Fe, with which that metal's compounds are usually off by 0.1 eV for each of its atoms, and seldom by over 0.3. Alloys and other metal-rich compounds of Fe are left out in r²SCAN+U, and one of them might lower the mixture."]}, "run_times": {"this_property": ["r²SCAN+U finite-difference Γ-point phonons with their ground state (28 atoms, 48 k-points, spin-polarised): 35 min on 16 vCPUs (AMD EPYC).", "r²SCAN+U single point with Berry-phase polarisation, 26 runs (28 atoms, 90 k-points, spin-polarised): 24 to 93 s each on 16 vCPUs (AMD EPYC), summing to 25 min.", "HSE06 single point (28 atoms, 18 k-points, spin-polarised): 8.1 min on 16 vCPUs (AMD EPYC).", "HSE06 DFPT permittivity and Born charges with their ground state (28 atoms, 18 k-points, further k-points of its own for the field's response, spin-polarised): 6.7 min on 32 vCPUs (AMD EPYC).", "PBEsol+U single point (28 atoms, 36 k-points, spin-polarised): 3 s on one H100 GPU.", "PBEsol+U single point, 2 runs (28 atoms, spin-polarised): 17 s (36 k-points) and 44 s (120 k-points) on 4 vCPUs.", "PBEsol+U search for the lowest filling of the orbitals (28 atoms, 8 k-points, spin-polarised, light settings): 68 s on 4 vCPUs (Intel Xeon Platinum 8375C).", "PBEsol+U relaxation (28 atoms, 36 k-points, spin-polarised, 6 steps): 31 s on 4 vCPUs (AMD EPYC).", "PBEsol+U single point with band energies (28 atoms, 120 k-points, bands at 93 k-points, spin-polarised): 28 s on 16 vCPUs (AMD EPYC).", "PBEsol+U single point with band energies (28 atoms, 120 k-points, bands at 10 k-points, spin-polarised): 40 s on 4 vCPUs (AMD EPYC 9R45).", "PBEsol+U DFPT Γ-point phonons, permittivity and Born charges with their ground state (28 atoms, 48 k-points, 192-point k-mesh for the field's response in a reduced basis, spin-polarised): 61 min on 16 vCPUs (AMD EPYC).", "Together these used 38 vCPU-hours and 3 s of an H100."]}}